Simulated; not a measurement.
{"material": "amorphous Ge₃₄Te₅₀Se₁₆", "family": "selector and phase-change alloys", "design": {"base": "Te", "second": "Se", "second_percent": 16, "third": "Ge", "third_percent": 34, "fourth": null, "fourth_percent": 0}, "nominal_atomic_percent": {"Ge": 34.0, "Se": 16.0, "Te": 50.0}, "method": "One cell of this glass, which learned potentials quenched from the melt and DFT then relaxed. One cell's values scatter about the glass's. The melts were cooled under a load, which was chosen to bring six trial glasses near their measured densities. So fast a quench leaves more disorder than a real glass has, and the composition may really crystallise or unmix. VASP then calculated the cells in r²SCAN+rVV10 at one k-point, without spin. A cell counts as relaxed if no force is over 0.15 eV/Å. A learned potential proposes how the ions follow a strain or a field, and directions in which it slides are pinned. That can leave one cell's modulus a fifth too high. The moduli are Voigt's averages, an upper bound. Neighbours are counted within 0.4 Å of the sum of their covalent radii but not across four-membered rings, and their means are over the atoms. The mean bond length averages each kind of bond's median. The formation energy is from the elements' crystals and molecules, whose runs had their own cutoff and k-meshes, with no correction. The electrons' responses are plain r²SCAN's. The spectrum is of independent electrons on a finer mesh, with the empty bands raised by HSE06's shift. Tauc's line is fitted where α is 100,000 to 400,000 per cm. The index is at 1550 nm, from that spectrum alone. The index leaves out the defects' absorption, below the Tauc gap or under 0.25 eV in r²SCAN. A nearly gapless cell's index can be a fifth from the others'.", "check_against_measurements": {"summary": "Against measurements on chalcogenide films and glasses, this method's mean error, and its root-mean-square error in a change, were: density 3% low and 4% (32 cases, and 1 with no value); Young's modulus 14% low and 20% (32 cases); index 7% high and 11% (18 cases); dielectric constant κ 4% high and 24% (8 cases, and 2 with no value); Tauc gap 22% low and 29% (27 cases). Over amorphous materials of all sorts, they were 1% high and 2% for 50 bond lengths, and 1% high and 13% for 53 coordination numbers. Between like materials the Tauc gap did no better than predicting no change. There were too few cases to judge dielectric constant κ. No formation energy or thermal conductivity was compared.", "properties": {"density": {"bar": "met", "least_change_taken_as_resolved": "10%"}, "Young's modulus": {"bar": "missed, with an error in a change of 20%, against a bar of 13% and 44% for predicting no change", "least_change_taken_as_resolved": "22%"}, "refractive index": {"bar": "missed, with an error in a change of 11%, against a bar of 3.5% and 22% for predicting no change", "least_change_taken_as_resolved": "13%"}, "mean bond length": {"bar": "missed, with an error in a change of 2.7% among films, against a bar of 2% and 22% for predicting no change", "least_change_taken_as_resolved": "4%"}, "mean coordination number": {"bar": "missed, with an error in a change of 13% (15% among films), against a bar of 10% and 69% for predicting no change", "least_change_taken_as_resolved": "17%"}}, "failed": {"Tauc gap, between like materials": "an error in a change of 29%, against a bar of 9% and 24% for predicting no change"}}, "atoms_in_the_cell": {"Ge": 34, "Se": 16, "Te": 50}, "density_g_per_cm3": 5.102, "youngs_modulus_gpa": 19.558, "mean_coordination": 2.7, "mean_bond_length_angstrom": 2.589, "formation_energy_ev_per_atom": -0.0, "bulk_modulus_gpa": 15.864, "shear_modulus_gpa": 7.554, "failures": [], "structure_from_the_learned_potential": {"cubic_cell_side_angstrom": 14.819, "positions_angstrom": {"Ge": [[9.669, 0.357, 5.997], [4.328, 9.987, 5.527], [2.708, 2.814, 10.059], [12.712, 14.033, 4.023], [4.674, 5.739, 0.56], [9.595, 9.79, 11.851], [10.181, 1.115, 8.26], [13.799, 11.172, 2.005], [4.336, 9.237, 13.694], [11.414, 13.785, 1.906], [7.29, 7.571, 5.773], [12.418, 13.459, 8.504], [6.521, 4.533, 3.962], [4.305, 5.384, 4.657], [10.799, 14.339, 12.009], [0.116, 1.759, 12.862], [9.011, 3.028, 13.125], [4.153, 1.884, 4.472], [12.514, 8.839, 6.854], [0.845, 14.267, 9.937], [14.635, 7.001, 11.759], [6.54, 10.745, 4.675], [13.979, 9.624, 10.154], [12.52, 8.007, 3.46], [12.662, 2.151, 14.124], [6.205, 12.014, 12.377], [7.448, 0.307, 13.911], [4.05, 0.274, 12.684], [3.583, 12.776, 3.368], [9.832, 6.747, 13.043], [1.354, 3.955, 3.36], [12.424, 3.109, 5.094], [1.21, 11.197, 7.762], [12.841, 4.851, 3.372]], "Se": [[14.103, 6.543, 4.52], [11.118, 13.291, 5.673], [6.523, 2.154, 4.245], [11.515, 11.431, 1.49], [14.319, 12.267, 4.085], [14.015, 8.824, 1.823], [7.999, 5.185, 12.834], [12.526, 1.175, 8.244], [4.408, 11.582, 13.898], [3.394, 3.622, 5.99], [7.416, 8.749, 3.717], [5.212, 0.096, 14.766], [9.248, 8.777, 14.071], [7.422, 1.634, 11.941], [1.071, 11.042, 10.141], [8.011, 5.338, 5.644]], "Te": [[11.187, 2.229, 11.72], [13.158, 4.906, 12.051], [4.619, 7.422, 6.385], [0.013, 7.343, 9.212], [7.177, 14.438, 6.066], [11.885, 10.43, 8.831], [11.264, 9.803, 4.801], [7.142, 5.136, 1.593], [8.396, 8.734, 7.713], [2.053, 13.933, 1.58], [0.135, 13.496, 7.191], [13.519, 9.189, 12.651], [6.506, 2.41, 8.36], [2.865, 6.276, 2.721], [2.364, 6.645, 12.478], [4.095, 2.919, 12.363], [1.013, 11.601, 0.406], [4.501, 8.44, 11.19], [6.051, 12.256, 2.615], [13.244, 13.362, 11.149], [5.949, 8.072, 0.463], [3.845, 11.192, 7.75], [10.271, 7.476, 10.634], [8.932, 14.035, 2.424], [3.531, 0.961, 8.563], [9.148, 3.448, 8.612], [9.438, 13.877, 9.622], [1.567, 14.312, 12.852], [14.351, 4.112, 1.372], [5.853, 4.841, 9.678], [8.993, 1.645, 0.673], [3.547, 14.358, 5.506], [2.559, 10.37, 3.706], [6.902, 10.08, 10.792], [8.376, 12.704, 13.629], [0.289, 9.18, 6.294], [5.219, 13.797, 10.752], [14.227, 1.295, 4.605], [11.215, 6.505, 7.081], [12.807, 4.285, 7.444], [12.836, 14.36, 14.649], [3.155, 5.235, 9.188], [10.77, 6.256, 2.601], [0.16, 2.264, 10.225], [11.881, 5.75, 14.371], [1.97, 8.522, 14.508], [1.809, 3.402, 13.958], [10.1, 2.289, 4.308], [7.784, 11.697, 6.786], [3.108, 2.281, 2.153]]}}, "structure_relaxed_by_dft": {"cubic_cell_side_angstrom": 14.875, "positions_angstrom": {"Ge": [[9.683, 0.251, 5.983], [4.37, 10.008, 5.543], [2.75, 2.918, 10.095], [12.712, 14.059, 4.016], [4.446, 5.769, 0.669], [9.705, 9.933, 12.092], [10.119, 1.001, 8.282], [13.852, 11.25, 1.97], [4.415, 9.162, 13.762], [11.417, 13.85, 1.891], [7.511, 7.567, 5.71], [12.516, 13.609, 8.818], [6.507, 4.481, 3.992], [4.38, 5.406, 4.844], [10.829, 14.371, 12.175], [0.111, 1.719, 12.867], [9.027, 3.018, 13.111], [4.136, 1.878, 4.532], [12.418, 8.764, 6.836], [1.055, 14.555, 9.803], [14.689, 7.034, 11.731], [6.585, 10.768, 4.669], [13.971, 9.693, 10.157], [12.487, 8.064, 3.317], [12.783, 2.339, 14.143], [6.179, 12.021, 12.503], [7.452, 0.315, 13.932], [4.055, 0.262, 12.71], [3.567, 12.815, 3.386], [9.856, 6.781, 13.11], [1.358, 4.047, 3.463], [12.52, 3.12, 5.046], [1.151, 11.249, 7.76], [12.844, 4.87, 3.276]], "Se": [[13.932, 6.613, 4.555], [11.182, 13.286, 5.731], [6.527, 2.097, 4.41], [11.587, 11.521, 1.358], [14.32, 12.275, 4.093], [14.06, 8.893, 1.751], [8.068, 5.188, 12.679], [12.479, 1.171, 8.391], [4.361, 11.522, 13.993], [3.422, 3.592, 6.131], [7.374, 8.752, 3.656], [5.203, 0.133, 14.803], [9.375, 8.794, 14.244], [7.487, 1.566, 11.895], [1.006, 11.121, 10.136], [8.23, 5.342, 5.398]], "Te": [[11.236, 2.229, 11.766], [13.12, 4.985, 11.919], [4.884, 7.483, 6.501], [14.851, 7.435, 9.151], [7.19, 14.349, 6.157], [11.856, 10.494, 8.789], [11.21, 9.782, 4.747], [6.911, 4.868, 1.519], [8.685, 8.512, 7.737], [2.035, 13.96, 1.587], [0.037, 13.565, 7.223], [13.7, 9.252, 12.692], [6.529, 3.009, 8.153], [2.882, 6.37, 2.982], [2.369, 6.626, 12.38], [4.1, 2.937, 12.433], [1.027, 11.662, 0.398], [4.496, 8.47, 11.202], [6.041, 12.29, 2.617], [13.271, 13.418, 11.376], [6.056, 7.85, 0.363], [3.788, 11.172, 7.781], [10.454, 7.695, 10.794], [8.937, 14.131, 2.421], [3.439, 0.907, 8.681], [9.178, 3.341, 8.957], [9.659, 13.712, 9.705], [1.574, 14.326, 12.771], [14.607, 4.532, 1.329], [5.834, 5.208, 9.85], [9.04, 1.687, 0.598], [3.478, 14.401, 5.524], [2.538, 10.407, 3.75], [6.968, 10.075, 10.966], [8.303, 12.721, 13.834], [0.162, 9.239, 6.306], [5.218, 13.769, 10.813], [14.266, 1.266, 4.548], [11.156, 6.385, 7.309], [13.135, 4.396, 7.272], [13.003, 14.636, 14.857], [3.156, 5.344, 9.177], [10.756, 6.276, 2.435], [0.189, 2.384, 10.235], [11.884, 5.657, 14.346], [2.105, 8.26, 14.614], [1.819, 3.315, 14.05], [10.182, 2.216, 4.335], [7.879, 11.692, 6.788], [3.104, 2.375, 2.22]]}}, "run_times": ["melt and quench on a learned NEP in LAMMPS, and an anneal on PET-MAD-S 1.6, 6 runs (100 atoms): 1,113 to 1,324 s each on 4 vCPUs (AMD EPYC).", "r²SCAN+rVV10 relaxation in VASP, 6 runs (100 atoms): 529 to 1,721 s each on 16 vCPUs (AMD EPYC, Intel Xeon).", "r²SCAN response to a field in VASP, 3 runs (100 atoms): 1,596 to 4,402 s each on 16 vCPUs (AMD EPYC, Intel Xeon).", "r²SCAN+rVV10 force constants in VASP, 3 runs (100 atoms): 779 to 1,452 s each on 16 vCPUs (AMD EPYC, Intel Xeon).", "r²SCAN+rVV10 elastic constants in VASP, 6 runs (100 atoms): 804 to 1,622 s each on 16 vCPUs (AMD EPYC, Intel Xeon).", "HSE06 levels in VASP, 4 runs (100 atoms): 195 to 987 s each on 16 vCPUs (AMD EPYC).", "r²SCAN optical spectrum in VASP, 4 runs (100 atoms): 724 to 849 s each on 16 vCPUs (AMD EPYC).", "r²SCAN response to a field in VASP, with no result: 91 s on 16 vCPUs (Intel Xeon)."]}